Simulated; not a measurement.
{"material": "Ir(111) on NaTaO₃(120) (orthorhombic perovskite structure)", "family": "metal films on oxides and halides", "design": {"metal": "Ir(111)", "substrate": "NaTaO3(120)"}, "interface": "Ir(111) on NaTaO₃(120) (orthorhombic perovskite structure)", "metal_structure": "fcc", "model": "A clean film on a clean face, at 0 K. It is strained to a common cell with at least six of its atoms to a layer, and never to a smaller one or a multiple of that, even where the two lattices match, so it usually meets the face at many different sites. The work of adhesion is the work to part them, or twice the metal's surface energy if that is less. The contact angle follows from it by the Young–Dupré equation.", "method": "r²SCAN+rVV10 with PAW at 450 eV, in the DFT code. The learned potential PET-MAD searched for the face's reconstruction and the film's placing, and DFT relaxed the lowest that it found, with the ceramic's lower half held and the film's outer layers rigid. There is no dipole correction. Each material's crystal and surface energy, and an insulator's band edges, were calculated once beforehand, and aren't among this design's timed runs.", "check_against_measurements": {"summary": "The work of adhesion was compared with published wetting, mostly read at second hand (Harding 1970, Ogino 1973, Li 1992, Gladkikh 2015, and others). Nearly all is of liquid drops, whose works were divided by 0.78, the median ratio of the liquids' measured tensions to the calculated surface energies. On 46 pairs, changes were 0.73 J/m² off, against 0.84 for predicting none, but changes of substrate alone were no better than predicting none, and Fe, Co and Ni on silica came out about 1 J/m² too low. So the least change is supported only for a change of metal. A single contact angle, fitted to all pairs, does better, at 0.60. Pairs that reacted in the laboratory were left out, though some are allowed here, such as Ti on MgO. The angle was not scored, and the height and the barrier are unchecked. Three pairs that were found later, on Y₂O₃ and BaTiO₃, were missed by 0.4 to 0.6 J/m², and leave those figures nearly as they are. Only 16 of the listed crystals were compared, so the rest are unchecked, as are films of Sb, Bi and compounds.", "properties": {"work of adhesion": {"bar": "missed, with an error in a change of 0.73 J/m² where at most 0.45 was allowed, and 73% of signs right where 80% were needed", "least_change_taken_as_resolved": "0.8 J/m²"}}, "failed": {"a work of adhesion's change between two substrates": "an error in a change of 0.68 J/m², against a bar of 0.45 and 0.60 for predicting no change"}}, "warnings": ["There is no Hubbard U, and no spin unless the metal is a magnet, so electrons that pass to the oxide's cations are poorly described."], "work_of_adhesion_J_per_m2": 0.84, "work_to_part_J_per_m2": 0.84, "work_to_part_before_sides_relax_J_per_m2": 1.61, "work_to_part_by_PET_MAD_J_per_m2": 0.45, "given_back_as_sides_relax_J_per_m2": {"film": 0.06, "ceramic": 0.71}, "contact_angle_degrees": 135, "metal_surface_energy_J_per_m2": 2.91, "ceramic_surface_energy_mean_of_both_faces_J_per_m2": 1.39, "first_layer_above_highest_ceramic_atom_angstrom": 1.97, "first_layer_to_nearest_ceramic_atom": {"Ir–O": {"least_angstrom": 1.99, "mean_angstrom": 2.96, "film_atoms": 12, "film_atoms_near_the_least": 2, "near_means_within_angstrom": 0.35}, "Ir–Na": {"least_angstrom": 2.98, "mean_angstrom": 3.68, "film_atoms": 12, "film_atoms_near_the_least": 2, "near_means_within_angstrom": 0.35}, "Ir–Ta": {"least_angstrom": 2.8, "mean_angstrom": 3.64, "film_atoms": 12, "film_atoms_near_the_least": 2, "near_means_within_angstrom": 0.35}}, "in_the_top_angstrom_of_a_cell_of_the_bare_face": "2 O and 2 Na", "area_angstrom2": 73.1, "film_principal_strains": [0.0023, -0.0447], "angle_as_laid_between_film_shortest_in_plane_bond_and_face_shortest_repeat_degrees": 0.0, "k_mesh": [5, 2, 1], "electron_barrier_with_HSE06_edges_eV": 1.31, "ceramic_HSE06_gap_on_its_mesh_eV": 4.28, "barrier_range_over_the_middle_atoms_eV": 0.58, "barrier_definition": "The bulk's HSE06 conduction edge, lined up on the electrostatic potential at the slab's middle atoms, less the slab's r²SCAN+rVV10 Fermi level. The range is the span of those atoms' line-ups. That span is between single sites of a thin, relaxed slab, and isn't the mean's error. In 173 test designs the innermost atoms alone moved the mean by at most about 0.25 eV.", "bulk_HSE06_and_r2SCAN_edges_seconds_on_16_CPUs": 293, "crystals": ["NaTaO₃ is indexed in Pnma, with a = 5.504 Å, b = 7.742 Å, c = 5.435 Å, as DFT relaxed it. It started from the Crystallography Open Database's entry 2310716, which PET-MAD relaxed first."], "structure_relaxed_by_PET_MAD": {"cell_angstrom": [[0.0, 5.435, 0.0], [-13.458, 0.0, 0.0], [0.0, 0.0, 29.616]], "elements": ["O", "O", "Na", "O", "Ta", "Ta", "O", "Na", "O", "O", "O", "O", "Na", "O", "Ta", "Ta", "O", "Na", "O", "O", "O", "O", "Na", "O", "Ta", "Ta", "O", "Na", "O", "O", "O", "O", "Na", "O", "Ta", "Ta", "O", "Na", "O", "O", "O", "O", "Na", "O", "Ta", "Ta", "O", "Na", "O", "O", "O", "O", "Na", "O", "Ta", "Ta", "O", "Na", "O", "O", "Ir", "Ir", "Ir", "Ir", "Ir", "Ir", "Ir", "Ir", "Ir", "Ir", "Ir", "Ir", "Ir", "Ir", "Ir", "Ir", "Ir", "Ir", "Ir", "Ir", "Ir", "Ir", "Ir", "Ir", "Ir", "Ir", "Ir", "Ir", "Ir", "Ir", "Ir", "Ir", "Ir", "Ir", "Ir", "Ir", "Ir", "Ir", "Ir", "Ir", "Ir", "Ir", "Ir", "Ir", "Ir", "Ir", "Ir", "Ir"], "positions_angstrom": [[-0.742, 2.778, 5.554], [-7.505, 2.394, 5.5], [-2.934, 2.764, 6.199], [-9.87, 4.863, 6.743], [-6.6, 2.755, 6.979], [-13.196, 2.761, 7.012], [-3.122, 0.544, 6.775], [-9.676, 2.643, 6.118], [-5.266, 4.085, 6.868], [-11.685, 1.618, 7.057], [-12.685, 4.512, 7.476], [-5.806, 1.216, 7.7], [-1.227, 0.015, 8.257], [-7.878, 3.179, 8.258], [-4.254, 5.406, 8.034], [-10.954, 5.404, 8.044], [-0.876, 2.278, 8.396], [-7.748, 0.028, 8.475], [-3.192, 3.898, 8.657], [-9.702, 1.158, 8.953], [-10.445, 3.878, 9.247], [-3.39, 1.219, 9.373], [-12.334, 2.703, 10.043], [-5.603, 4.974, 9.793], [-2.276, 2.718, 9.986], [-9.039, 2.717, 9.982], [-12.241, 0.422, 9.888], [-5.39, 2.648, 10.107], [-1.087, 4.294, 10.298], [-7.465, 1.576, 10.545], [-8.155, 4.297, 10.806], [-1.116, 1.553, 11.059], [-10.209, 5.389, 11.322], [-3.394, 3.122, 11.419], [-13.347, 0.001, 11.328], [-6.6, 5.425, 11.326], [-10.005, 2.321, 11.535], [-3.248, 5.443, 11.401], [-12.242, 3.946, 11.947], [-5.193, 1.134, 12.099], [-5.916, 3.887, 12.405], [-12.347, 1.176, 12.62], [-7.905, 2.792, 13.064], [-1.245, 4.947, 13.01], [-11.321, 2.704, 13.238], [-4.622, 2.677, 13.23], [-7.742, 0.475, 13.136], [-0.922, 2.644, 13.203], [-10.016, 4.27, 13.607], [-2.956, 1.603, 13.809], [-3.721, 4.243, 14.082], [-10.042, 1.615, 14.273], [-5.734, 5.346, 14.562], [-12.468, 3.141, 14.556], [-8.944, 0.046, 14.5], [-2.277, 0.013, 14.473], [-5.653, 2.205, 14.615], [-12.229, -0.008, 14.664], [-7.644, 4.43, 15.399], [-0.752, 0.519, 15.461], [-2.958, 4.466, 17.24], [-2.964, 7.187, 17.485], [-5.172, 5.816, 17.535], [-7.438, 4.43, 17.411], [-5.176, 8.515, 17.497], [-7.434, 7.15, 17.501], [-9.697, 5.821, 17.278], [-11.899, 4.435, 17.537], [-9.686, 8.51, 17.501], [-11.906, 7.187, 17.528], [-0.704, 5.834, 17.459], [-0.713, 8.551, 17.512], [-1.452, 4.461, 19.667], [-1.445, 7.167, 19.692], [-3.681, 5.8, 19.712], [-5.934, 4.446, 19.665], [-3.683, 8.53, 19.714], [-5.928, 7.168, 19.72], [-8.178, 5.805, 19.668], [-10.408, 4.463, 19.712], [-8.17, 8.538, 19.694], [-10.407, 7.171, 19.722], [-12.659, 5.811, 19.682], [-12.657, 8.529, 19.726], [0.076, 4.451, 21.903], [0.076, 7.169, 21.903], [-2.167, 5.81, 21.903], [-4.41, 4.451, 21.903], [-2.167, 8.527, 21.903], [-4.41, 7.169, 21.903], [-6.653, 5.81, 21.903], [-8.896, 4.451, 21.903], [-6.653, 8.527, 21.903], [-8.896, 7.169, 21.903], [-11.139, 5.81, 21.903], [-11.139, 8.527, 21.903], [-2.914, 4.451, 24.116], [-2.914, 7.169, 24.116], [-5.158, 5.81, 24.116], [-7.4, 4.451, 24.116], [-5.158, 8.527, 24.116], [-7.4, 7.169, 24.116], [-9.643, 5.81, 24.116], [-11.886, 4.451, 24.116], [-9.643, 8.527, 24.116], [-11.886, 7.169, 24.116], [-0.672, 5.81, 24.116], [-0.672, 8.527, 24.116]]}, "structure_relaxed_by_DFT": {"cell_angstrom": [[0.0, 5.435, 0.0], [-13.458, 0.0, 0.0], [0.0, 0.0, 29.616]], "elements": ["O", "O", "Na", "O", "Ta", "Ta", "O", "Na", "O", "O", "O", "O", "Na", "O", "Ta", "Ta", "O", "Na", "O", "O", "O", "O", "Na", "O", "Ta", "Ta", "O", "Na", "O", "O", "O", "O", "Na", "O", "Ta", "Ta", "O", "Na", "O", "O", "O", "O", "Na", "O", "Ta", "Ta", "O", "Na", "O", "O", "O", "O", "Na", "O", "Ta", "Ta", "O", "Na", "O", "O", "Ir", "Ir", "Ir", "Ir", "Ir", "Ir", "Ir", "Ir", "Ir", "Ir", "Ir", "Ir", "Ir", "Ir", "Ir", "Ir", "Ir", "Ir", "Ir", "Ir", "Ir", "Ir", "Ir", "Ir", "Ir", "Ir", "Ir", "Ir", "Ir", "Ir", "Ir", "Ir", "Ir", "Ir", "Ir", "Ir", "Ir", "Ir", "Ir", "Ir", "Ir", "Ir", "Ir", "Ir", "Ir", "Ir", "Ir", "Ir"], "positions_angstrom": [[-0.742, 2.778, 5.554], [-7.505, 2.394, 5.5], [-2.934, 2.764, 6.199], [-9.87, 4.863, 6.743], [-6.6, 2.755, 6.979], [-13.196, 2.761, 7.012], [-3.122, 0.544, 6.775], [-9.676, 2.643, 6.118], [-5.266, 4.085, 6.868], [-11.685, 1.618, 7.057], [-12.685, 4.512, 7.476], [-5.806, 1.216, 7.7], [-1.227, 0.015, 8.257], [-7.878, 3.179, 8.258], [-4.254, 5.406, 8.034], [-10.954, 5.404, 8.044], [-0.876, 2.278, 8.396], [-7.748, 0.028, 8.475], [-3.192, 3.898, 8.657], [-9.702, 1.158, 8.953], [-10.445, 3.878, 9.247], [-3.39, 1.219, 9.373], [-12.334, 2.703, 10.043], [-5.603, 4.974, 9.793], [-2.276, 2.718, 9.986], [-9.039, 2.717, 9.982], [-12.241, 0.422, 9.888], [-5.39, 2.648, 10.107], [-1.087, 4.294, 10.298], [-7.465, 1.576, 10.545], [-8.166, 4.31, 10.788], [-1.114, 1.563, 11.06], [-10.226, 5.399, 11.29], [-3.411, 3.127, 11.401], [-13.354, 0.0, 11.324], [-6.614, 5.425, 11.319], [-10.02, 2.328, 11.517], [-3.254, 5.44, 11.419], [-12.263, 3.944, 11.949], [-5.204, 1.128, 12.128], [-5.94, 3.87, 12.383], [-12.315, 1.18, 12.591], [-7.859, 2.81, 13.202], [-1.235, 4.945, 12.984], [-11.298, 2.707, 13.219], [-4.606, 2.701, 13.208], [-7.731, 0.502, 13.103], [-0.893, 2.641, 13.214], [-10.108, 4.388, 13.559], [-2.944, 1.63, 13.773], [-3.722, 4.298, 13.964], [-9.933, 1.738, 14.221], [-5.754, 5.384, 14.406], [-12.445, 3.094, 14.561], [-8.956, 0.076, 14.461], [-2.274, 0.041, 14.448], [-5.578, 2.281, 14.67], [-12.238, -0.076, 14.497], [-7.639, 4.326, 15.181], [-0.668, 0.638, 15.273], [-2.92, 4.462, 17.118], [-2.938, 7.182, 17.26], [-5.15, 5.803, 17.297], [-7.409, 4.42, 17.19], [-5.156, 8.502, 17.238], [-7.411, 7.148, 17.277], [-9.668, 5.802, 17.148], [-11.878, 4.428, 17.31], [-9.662, 8.505, 17.285], [-11.876, 7.182, 17.303], [-0.665, 5.836, 17.252], [-0.678, 8.54, 17.289], [-1.414, 4.461, 19.441], [-1.409, 7.164, 19.477], [-3.643, 5.803, 19.467], [-5.894, 4.441, 19.422], [-3.646, 8.526, 19.473], [-5.892, 7.161, 19.46], [-8.138, 5.796, 19.445], [-10.367, 4.449, 19.479], [-8.13, 8.527, 19.473], [-10.368, 7.168, 19.494], [-12.622, 5.805, 19.456], [-12.623, 8.525, 19.475], [0.111, 4.447, 21.679], [0.111, 7.165, 21.679], [-2.132, 5.806, 21.679], [-4.375, 4.447, 21.679], [-2.132, 8.523, 21.679], [-4.375, 7.165, 21.679], [-6.618, 5.806, 21.679], [-8.861, 4.447, 21.679], [-6.618, 8.523, 21.679], [-8.861, 7.165, 21.679], [-11.104, 5.806, 21.679], [-11.104, 8.523, 21.679], [-2.88, 4.447, 23.893], [-2.88, 7.165, 23.893], [-5.123, 5.806, 23.893], [-7.366, 4.447, 23.893], [-5.123, 8.523, 23.893], [-7.366, 7.165, 23.893], [-9.609, 5.806, 23.893], [-11.852, 4.447, 23.893], [-9.609, 8.523, 23.893], [-11.852, 7.165, 23.893], [-0.637, 5.806, 23.893], [-0.637, 8.523, 23.893]]}, "run_times": ["search of a film's placings with PET-MAD (108 atoms): 128 s on 16 vCPUs (AMD EPYC).", "r²SCAN+rVV10 relaxation of a slab, 5 runs (48 to 108 atoms): 65 to 677 s each on 16 vCPUs (Intel Xeon).", "r²SCAN+rVV10 levels of a slab (108 atoms): 72 s on 16 vCPUs (AMD EPYC)."]}